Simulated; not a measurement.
{"formula": "Sr2Y2Cu2O7", "space_group": "Ima2", "property": "effective masses", "method": {"name": "r²SCAN without spin–orbit coupling or phonons, as the bare bands' conductivity masses, averaged over each edge's carriers at 300 K", "program": "The DFT code and BoltzTraP2 26.3.1", "known_error": "We have no test on magnets, whose masses depend strongly on the functional."}, "notes": ["A carrier's mass is the harmonic mean over directions.", "The distance to the next band is the least at one k-point, among the states within 0.1 eV of the edge.", "The moments are held in their order, which a real crystal may have lost at 300 K. Another order, even of nearly the same energy, can halve or double a heavy mass.", "Values are capped at 50 mₑ. A heavier mass is only rough, and the interpolation's noise can make it far too light.", "Coordinates of k are in the reciprocal axes of the conventional cell.", "The remaining notes are on the crystal's structure and ground state.", "r²SCAN can choose the wrong magnetic order, or give one to a crystal that really has none."], "caution": "Some of these results are doubtful; see the notes after them.", "values": {"electron_mass_mₑ": 1.1, "electron_masses_by_direction_mₑ": {"along c": 0.71, "along b": 0.71, "along a": "over 50"}, "electron_density_of_states_mass_mₑ": 2.3, "effective_density_of_conduction_states_at_300_K_per_cm3": 8.9e+19, "conduction_bottom_at": "zone-boundary point k = (0, 0.5, 0.5)", "distance_to_the_next_conduction_band_of_its_spin_eV": 0.0, "hole_mass_mₑ": 0.61, "hole_masses_by_direction_mₑ": {"along b": 0.38, "along c": 0.43, "along a": "over 50"}, "hole_density_of_states_mass_mₑ": 2.8, "effective_density_of_valence_states_at_300_K_per_cm3": 1.2e+20, "valence_top_at": "zone-boundary point k = (0.5, 0.5, 0)", "distance_to_the_next_valence_band_of_its_spin_eV": 0.0}, "structure": {"cell": {"a": 24.496, "b": 5.368, "c": 5.345}, "sites": [["Sr", "8c", 0.1408, 0.0072, 0], ["Y", "4a", 0, 0, 0.0061], ["Y", "4b", 0.25, 0.5367, 0.9585], ["Cu", "8c", 0.0678, 0.5, 0.0057], ["O", "4b", 0.25, 0.558, 0.5398], ["O", "8c", 0.0584, 0.2498, 0.2559], ["O", "8c", 0.0604, 0.7503, 0.2556], ["O", "8c", 0.1643, 0.0229, 0.5183]], "relaxed_in": "r²SCAN", "starting_structure": "a calculated one from the Alexandria database"}, "ground_state": {"method": "r²SCAN", "program": "dft", "energy_above_hull_meV_per_atom": 75, "magnetic_order": "antiferromagnetic"}, "notes_on_the_results": {"notes": ["Electrons, whose edge lies at the zone-boundary point k = (0, 0.5, 0.5): 0.71 mₑ along c, 0.71 along b and 57 along a, with a harmonic mean of 1.05. Their density-of-states mass, with all bands and valleys, is 2.33 mₑ. At the edge's own wavevector, the next band of its spin lies 0.02 eV higher. Among the states within 0.1 eV of the edge, that vertical distance falls to zero.", "Holes, whose edge lies at the zone-boundary point k = (0.5, 0.5, 0): 0.38 mₑ along b, 0.43 along c and over 95 along a, with a harmonic mean of 0.61. Their density-of-states mass, with all bands and valleys, is 2.77 mₑ. At the edge's own wavevector, the next band of its spin lies 0.02 eV lower. Among the states within 0.1 eV of the edge, that vertical distance falls to zero.", "The gap of these bands, 0.50 eV, is well under HSE06's, 2.88, but HSE06 can overstate the gaps of such compounds, so either may be the nearer.", "The remaining notes are on the crystal's structure and ground state.", "Without a U, the gap in r²SCAN of a compound with moments on an open d shell can be several times too narrow."]}, "run_times": {"this_property": ["r²SCAN single point with band energies, 7 runs (26 atoms, 100 k-points, spin-polarised): from 42 s (bands at 2 k-points) to 5.5 min (bands at 320 k-points) on 16 vCPUs (Intel Xeon), summing to 25 min.", "BoltzTraP2, band interpolation and Boltzmann transport (26 atoms, 8 bands, 803 irreducible k-points): 21 s on 4 vCPUs (AMD EPYC).", "Together these used 6.7 vCPU-hours."]}}